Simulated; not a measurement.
{"formula": "NbSn2", "space_group": "Fddd", "property": "Mössbauer parameters", "of": {"nucleus": "119Sn"}, "method": {"name": "r²SCAN", "program": "dft", "known_error": "In our tests its isomer shifts missed 27 measured ones by 0.12 mm/s on average, and its splittings were typically a quarter off, and too large for tin(II)."}, "notes": ["The parameters are for atoms at rest. The splitting has the sign of eQVzz, for the excited nucleus's tabulated quadrupole moment Q of −132 mb (Stone, IAEA, INDC(NDS)-0833, 2021). A site's number counts its element's sites in the structure's order.", "The isomer shift is against CaSnO₃ or SnO₂, from the density at the nucleus by a straight line that is fitted to measured shifts. How well it ranks similar crystals hasn't been tested.", "Spin–orbit coupling is left out, which can move the gradients at and beside Sn. In our tests it moved some heavy elements' by next to nothing, and Bi's in Bi₂Se₃ by over half."], "caution": "The crystal's structure or ground state is in some doubt; see the notes after the results.", "structure": {"origin_choice": 2, "cell": {"a": 5.701, "b": 9.873, "c": 19.209}, "sites": [["Nb", "16g", 0.125, 0.125, 0.2523], ["Sn", "16f", 0.125, 0.2932, 0.125], ["Sn", "16g", 0.125, 0.125, 0.5422]], "relaxed_in": "r²SCAN", "starting_structure": "a measured one from the Crystallography Open Database"}, "values": {"sites": {"Sn1": {"isomer_shift_mm_per_s": 2.12, "quadrupole_splitting_mm_per_s": 2.55, "Vzz_1e21_V_per_m2": -29.2, "asymmetry": 0.57, "Vzz_axis": "at 21° to its shortest bond (to Nb)"}, "Sn2": {"isomer_shift_mm_per_s": 2.12, "quadrupole_splitting_mm_per_s": 2.25, "Vzz_1e21_V_per_m2": -25.6, "asymmetry": 0.61, "Vzz_axis": "at 32° to its shortest bond (to Nb)"}}, "mean_isomer_shift_mm_per_s": 2.12}, "ground_state": {"method": "r²SCAN", "program": "dft", "energy_above_hull_meV_per_atom": 0, "magnetic_order": "none"}, "notes_on_the_results": {"notes": ["By Löwdin's projections, Sn1's valence shell holds 1.42 s and 2.54 p electrons, of which the p orbital along the axis of Vzz holds 1.03 electrons, and the two across it 0.76 each on average; Sn2's valence shell holds 1.44 s and 2.58 p electrons, of which the p orbital along the axis of Vzz holds 1.02 electrons, and the two across it 0.78 each on average. These counts move charge from anions to cations, so they compare only between sites with like neighbours, and to about 0.03 electron. They can explain a change of tens of percent in a gradient, but no smaller one. In a few test crystals an s electron was worth about +3.6 mm/s of shift, and a p electron −0.4.", "The remaining notes are on the crystal's structure and ground state.", "Only estimates put some other structures of this formula higher, so one may still be lower. They rest on stored DFT results in the DFT code's r²SCAN+rVV10, shifted by a fit to the scale of the DFT code's r²SCAN. Only the shift depends on structures that a learned potential relaxed."]}, "run_times": {"this_property": ["r²SCAN single point with electric field gradients, 2 runs (12 atoms): 6 s (324 k-points) and 15 s (768 k-points) on 16 vCPUs (AMD EPYC).", "r²SCAN single point (12 atoms, 324 k-points): 18 s on 16 vCPUs (AMD EPYC).", "Together these used 10 vCPU-minutes."]}}